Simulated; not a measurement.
{"film": "amorphous AlN", "guest": "La", "charge": "+1", "method": "Plane-wave PAW DFT in our DFT code, at Γ, in fixed periodic cells with one added atom of the guest. Many starts were proposed by a learned potential, and r²SCAN found every structure here, with a cutoff of 330 eV, coarse grids and a held total spin. Energies are single points at those structures, with a free spin and the program's search for lower electronic states, in r²SCAN, r²SCAN+rVV10 and PBEsol at 570 eV, and in HSE06 and DD-PBE0 at 510 eV. (The cutoffs are smooth, and the program's warnings quote their upper ends, 10% higher.) Another method may prefer another site, spin or path than r²SCAN's. DD-PBE0 is PBE0 with 1/ε∞ of exact exchange, here 0.23. A full shell with a wide gap was tested for a magnetic state only in r²SCAN. There is no spin–orbit coupling, and no thermal or zero-point term. A cell's highest filled and lowest empty Kohn–Sham levels are given where they lie at the guest, shifted for its images, which can put them outside the gap.", "cells": "The film is modelled by 6 periodic cells, with no surface, which were chosen from 12 for a low energy and a wide gap. First the learned potential PET-MAD-S 1.6 quenched them from the melt at a median rate of about 100 K/ps, with springs to keep hot anions from pairing. r²SCAN, in an earlier build of our DFT code, then aged each by keeping whichever of over 100 local disturbances lowered it, and r²SCAN+rVV10 relaxed it to zero stress. This record uses 3 of them.", "check_against_measurements": "This film and charge haven't been checked. In the method's main check, which it missed, singly charged ions' barriers in SiO₂ and As₂Se₃ were about a quarter too low. Six looser comparisons were from 56% too low to 31% too high, and four disputed or doubtful measurements were missed by factors of 2 to 9.", "known_errors": "Cells' barriers scatter by a median 21% of their mean. A missed chain leaves a barrier too high, and a missed site too low. Searched twice as hard from another seed, 11 barriers under 2.8 eV moved by a mean of 7% (37% at worst). Higher ones are usually too high: 11 moved by a mean of 12% (39% at worst), mostly downwards. The RPA, at r²SCAN's structures, differed from 113 full shells' barriers by a mean of 4%, and VASP's r²SCAN from 14 barriers by 1%. In cells four times as large, 9 barriers at charge +1 moved by a mean of 1.4%, and 3 other saddles weren't found again. Real films have rarer and deeper traps, and other defects, than a few small cells do.", "film_alone": {"atoms_in_a_cell": {"Al": 54, "N": 54}, "density_g_per_cm3": 3.11, "r²SCAN_permittivity_at_Γ_as_a_median_of_three_cells": {"static": 9.71, "optical": 4.26}, "gap_at_Γ_eV": {"r²SCAN": 2.81, "r²SCAN+rVV10": 2.77, "PBEsol": 2.27, "HSE06": 3.54, "DD-PBE0": 4.12}}, "definitions": "A cell's barrier is the highest top on the lowest chain of hops found that takes the guest from its lowest site to a site at least 10 Å away, and counts from the lowest site. The search, in r²SCAN, pulled the guest from the low sites in many directions, ran elastic bands between some of them, converged the saddles that mattered, and relaxed to both sides of each. The other methods were run only at the first site and r²SCAN's one or two highest tops, so they can miss their own highest. It's that atom's own barrier, with no field and no other defect. The charge is the whole cell's, and the barrier has no correction for its images. The film's strain energy is that of its atoms as they stand, with the guest taken away, over the untouched film. Its lasting change compares the last site with the first, each emptied and relaxed. Two of the film's atoms count as bonded up to 0.33 Å over their covalent radii's sum, unless both are Si, Ge, B or P and they share two or more N, O or C neighbours. A bond is listed as broken or made only if their distance also changes by over 0.5 Å, and a metal's contacts with metals, Si or Ge aren't listed.", "this_charge's_mean_energy_over_the_stablest_at_mid-gap_eV": {"r²SCAN": 0.0, "HSE06": 0.0}, "mean_barrier_eV": {"r²SCAN": 4.91, "r²SCAN+rVV10": 4.92, "PBEsol": 4.55, "HSE06": 4.83, "DD-PBE0": 4.84}, "methods_spread_percent_of_r²SCAN's": 8, "methods_agree_on_the_cells'_order": true, "rates": {"about": "log₁₀ of the rate a second of such a move, from each method's mean barrier, with an assumed prefactor of 10¹³ a second, no field, and the film and the charge unchanged. An error of 0.2 eV is 1.5 powers of ten at 400 °C.", "100 °C": {"r²SCAN": -53.3, "r²SCAN+rVV10": -53.4, "PBEsol": -48.5, "HSE06": -52.2, "DD-PBE0": -52.4, "r²SCAN's_slowest_and_fastest_cells": [-61.2, -46.0]}, "400 °C": {"r²SCAN": -23.8, "r²SCAN+rVV10": -23.8, "PBEsol": -21.1, "HSE06": -23.2, "DD-PBE0": -23.2, "r²SCAN's_slowest_and_fastest_cells": [-28.1, -19.7]}}, "by_cell": {"cell 1": {"search": "6 paths that a learned potential proposed, 475 pulls and 13 bands met 167 sites and 66 converged saddles, in 17,563 force calls, of which the last 5,300 gained little or nothing.", "barrier_eV": {"r²SCAN": 5.49, "r²SCAN+rVV10": 5.52, "PBEsol": 5.07, "HSE06": 5.41, "DD-PBE0": 5.42}, "r²SCAN": {"lowest_site": {"film's_bonds_changed": {"broken": {"Al–N": 11}, "made": {"Al–N": 9}}, "neighbours_Å": "N 2.42, N 2.51, N 2.56, N 2.57, N 2.60, N 2.93, N 3.17, N 3.19", "cell's_moment_μB": 0, "film's_strain_energy_eV": 7.56, "atoms_within_3.6_Å_of_the_guest_xyz": "N -1.44 0.99 1.67; N 0.38 -1.99 1.49; N -1.45 1.34 -1.63; N 2.11 1.29 -0.69; N -0.75 -2.17 -1.23; N 2.27 -1.70 -0.72; Al 1.71 2.39 0.72; Al 0.98 -1.92 -2.28; N 0.02 3.16 0.27; N 1.52 1.51 2.37; Al -0.21 -3.21 0.22; Al -0.20 0.99 3.06; Al 3.22 -0.12 -0.31; Al -1.65 2.72 1.14; N -2.53 -1.81 1.37; Al 1.98 -2.63 0.85; Al -2.49 -2.29 -0.55; Al -0.58 2.99 -1.59; Al -3.00 0.01 1.78; Al -3.13 0.77 -1.37; Al -1.02 -2.02 2.68; Al -0.67 1.01 -3.31"}, "highest_top": {"distance_from_the_lowest_site_Å": 10.0, "film's_bonds_changed_since_then": {"broken": {"Al–N": 12}, "made": {"Al–N": 14}}, "neighbours_Å": "N 2.27, N 2.38, N 2.39, N 2.48, Al 2.77, N 2.95", "guest's_Bader_charge_e": 1.87, "cell's_moment_μB": 0, "film's_strain_energy_eV": 10.48, "atoms_within_3.6_Å_of_the_guest_xyz": "N -1.79 -0.24 -1.37; N 0.33 1.99 1.26; N -1.13 -0.39 2.07; N 2.45 0.28 -0.22; Al 2.06 1.23 1.37; N 0.87 0.73 -2.72; Al -2.31 -1.80 -0.63; Al -0.74 -0.26 -2.90; Al -0.86 1.34 2.57; Al 0.34 -1.20 2.94; Al 2.40 1.24 -1.83; N -0.96 -3.13 -0.57; N 1.78 0.11 2.85; Al -3.40 0.54 -0.70; N 0.28 -1.87 -2.97; Al 1.90 -0.95 -2.82; Al 3.26 -1.33 0.28; Al 0.73 -3.17 -1.50"}, "hops": [{"top_eV": 5.2, "top_is": "the highest point of a pull or a band, as no saddle converged", "neighbours_at_the_top_Å": "N 2.30, N 2.45, N 2.45, N 2.47, N 2.65, Al 2.68, Al 2.72, Al 2.76, N 2.76", "next_site_eV": 0.88, "neighbours_there_Å": "N 2.40, N 2.43, N 2.54, N 2.68, N 2.78, N 2.83, N 2.88, N 3.17", "guest_moves_Å": 0.3, "film's_largest_move_Å": 1.5}, {"top_eV": 5.45, "neighbours_at_the_top_Å": "N 2.18, N 2.35, N 2.46, N 2.50, N 2.65, Al 2.71, Al 2.83, N 3.37", "next_site_eV": 4.53, "neighbours_there_Å": "N 2.29, N 2.41, N 2.43, N 2.43, N 2.69, Al 2.81, N 2.97", "guest_moves_Å": 3.9, "film's_largest_move_Å": 1.6, "lesser_sites_passed": 2}, {"top_eV": 5.26, "neighbours_at_the_top_Å": "N 2.27, N 2.32, N 2.44, N 2.85, N 2.91, N 3.14", "next_site_eV": 2.24, "neighbours_there_Å": "N 2.47, N 2.49, N 2.54, N 2.61, N 2.76, Al 2.85, N 2.95, N 2.95, Al 3.08, N 3.26", "guest_moves_Å": 2.7, "film's_largest_move_Å": 1.6, "lesser_sites_passed": 2}, {"top_eV": 4.44, "neighbours_at_the_top_Å": "N 2.23, N 2.40, N 2.54, Al 2.94, N 3.03, N 3.08, N 3.09, Al 3.26", "next_site_eV": 3.1, "neighbours_there_Å": "N 2.31, N 2.43, N 2.76, N 2.76, Al 2.79, N 2.81, N 2.82, Al 2.98, N 3.34, Al 3.35", "guest_moves_Å": 3.9, "film's_largest_move_Å": 1.3, "lesser_sites_passed": 2}, {"top_eV": 5.03, "neighbours_at_the_top_Å": "N 2.29, N 2.45, N 2.46, N 2.47, N 2.56, Al 2.79, Al 2.80, N 2.93", "next_site_eV": 3.76, "neighbours_there_Å": "N 2.25, N 2.33, N 2.34, N 2.49, N 2.87, N 3.13", "guest_moves_Å": 3.3, "film's_largest_move_Å": 3.0, "lesser_sites_passed": 2}, {"top_eV": 5.49, "neighbours_at_the_top_Å": "N 2.27, N 2.38, N 2.39, N 2.48, Al 2.77, N 2.95", "next_site_eV": 4.6, "neighbours_there_Å": "N 2.38, N 2.52, N 2.54, N 2.58, N 2.78, N 2.80, N 2.92, N 3.13", "guest_moves_Å": 3.4, "film's_largest_move_Å": 1.7, "lesser_sites_passed": 2}], "film's_bonds_changed_at_the_end": {"broken": {"Al–N": 11}, "made": {"Al–N": 11}}, "lasting_change_in_the_film_eV": 2.32}}, "cell 2": {"search": "4 paths that a learned potential proposed, 302 pulls and 8 bands met 133 sites and 32 converged saddles, in 11,622 force calls, of which the last 4,872 gained little or nothing.", "barrier_eV": {"r²SCAN": 4.87, "r²SCAN+rVV10": 4.87, "PBEsol": 4.49, "HSE06": 4.78, "DD-PBE0": 4.78}, "r²SCAN": {"lowest_site": {"film's_bonds_changed": {"broken": {"Al–N": 9}, "made": {"Al–N": 8}}, "neighbours_Å": "N 2.29, N 2.40, N 2.58, N 2.74, N 2.97, N 3.04, N 3.13, N 3.15, Al 3.19, Al 3.30", "guest's_Bader_charge_e": 1.92, "cell's_moment_μB": 0, "film's_strain_energy_eV": 7.0, "atoms_within_3.6_Å_of_the_guest_xyz": "N 1.22 -1.58 1.12; N -1.99 -1.25 0.46; N 1.58 -0.78 -1.88; N -0.53 1.25 -2.38; N 2.89 0.56 0.42; Al 0.15 -0.51 -2.96; N -2.42 1.55 0.99; N 0.10 2.41 2.00; N -0.82 -0.37 3.02; Al 1.01 -0.96 2.87; Al 2.02 1.71 1.78; Al -3.23 0.08 -0.01; Al 2.80 0.58 -1.50; Al -2.05 -2.33 -0.97; Al -1.38 1.37 2.66; N -1.24 -1.74 -2.56; Al 3.05 -1.25 0.87; Al 0.41 2.87 -1.80; Al -1.96 -1.66 2.32; Al -1.26 3.21 0.86"}, "highest_top": {"distance_from_the_lowest_site_Å": 6.2, "film's_bonds_changed_since_then": {"broken": {"Al–N": 11}, "made": {"Al–N": 11}}, "neighbours_Å": "N 2.25, N 2.26, N 2.64, N 2.66, Al 2.72, N 2.78, N 3.07, N 3.08", "guest's_Bader_charge_e": 1.74, "cell's_moment_μB": 0, "film's_strain_energy_eV": 9.03, "atoms_within_3.6_Å_of_the_guest_xyz": "N 2.05 -0.93 -0.07; N -1.71 0.80 -1.24; N -1.86 0.09 1.87; N 0.72 0.50 2.51; Al -2.46 1.07 0.37; Al 2.23 0.83 1.31; N 1.52 2.30 0.36; Al 2.07 -0.36 -2.01; Al 1.08 -2.72 0.43; Al -1.21 -0.25 -2.75; Al -0.46 -1.02 2.85; N 0.50 -1.04 -2.84; N 1.90 1.41 -1.98; Al -0.95 1.46 2.71; Al 0.74 2.79 -1.51; N 0.39 -2.53 2.19; N -0.22 -3.31 -0.72"}, "hops": [{"top_eV": 0.76, "neighbours_at_the_top_Å": "N 2.29, N 2.61, N 2.66, N 2.74, Al 2.85, N 2.86, N 3.00, N 3.02, Al 3.06, N 3.15, Al 3.27", "next_site_eV": 0.39, "neighbours_there_Å": "N 2.27, N 2.60, Al 2.74, N 2.74, N 2.83, N 2.88, Al 3.02, N 3.09, N 3.17, N 3.19, Al 3.36", "guest_moves_Å": 0.1, "film's_largest_move_Å": 1.2}, {"top_eV": 4.86, "neighbours_at_the_top_Å": "N 2.10, N 2.45, N 2.57, N 2.64, Al 2.88, Al 3.23, N 3.23", "next_site_eV": 2.02, "neighbours_there_Å": "N 2.24, N 2.65, N 2.71, N 2.83, Al 2.93, N 2.94, Al 2.97, N 2.98, Al 3.07, N 3.07, N 3.10, N 3.26", "guest_moves_Å": 3.8, "film's_largest_move_Å": 2.1, "lesser_sites_passed": 2}, {"top_eV": 4.18, "neighbours_at_the_top_Å": "N 2.23, N 2.24, N 2.65, Al 2.65, N 2.77, N 2.95, Al 3.00, N 3.30", "next_site_eV": 3.22, "neighbours_there_Å": "N 2.38, N 2.41, N 2.43, N 2.55, N 2.79, Al 2.81, Al 2.85, N 3.06, N 3.07", "guest_moves_Å": 3.6, "film's_largest_move_Å": 1.7, "lesser_sites_passed": 1}, {"top_eV": 4.87, "neighbours_at_the_top_Å": "N 2.25, N 2.26, N 2.64, N 2.66, Al 2.72, N 2.78, N 3.07, N 3.08", "next_site_eV": 1.75, "neighbours_there_Å": "N 2.22, N 2.42, N 2.55, N 2.56, N 2.70, N 2.75, Al 2.86, Al 2.89, N 3.08", "guest_moves_Å": 2.6, "film's_largest_move_Å": 2.3, "lesser_sites_passed": 3}, {"top_eV": 3.54, "neighbours_at_the_top_Å": "N 2.19, N 2.49, N 2.51, N 2.53, N 2.53, Al 2.56, N 2.67, N 2.84", "next_site_eV": 1.12, "neighbours_there_Å": "N 2.25, N 2.36, N 2.42, N 2.52, N 2.69, Al 2.75, N 2.84", "guest_moves_Å": 2.7, "film's_largest_move_Å": 1.6, "lesser_sites_passed": 2}, {"top_eV": 2.97, "neighbours_at_the_top_Å": "N 2.32, N 2.35, Al 2.59, N 2.59, N 2.65, N 2.68, N 2.76, N 2.93, N 3.28", "next_site_eV": 2.57, "neighbours_there_Å": "N 2.33, N 2.34, N 2.46, Al 2.70, N 2.74, N 2.77, N 2.86, N 2.88, N 3.15", "guest_moves_Å": 2.1, "film's_largest_move_Å": 1.3, "lesser_sites_passed": 1}], "film's_bonds_changed_at_the_end": {"broken": {"Al–N": 12}, "made": {"Al–N": 11}}, "lasting_change_in_the_film_eV": 0.21}}, "cell 3": {"search": "11 paths that a learned potential proposed, 279 pulls and 28 bands met 222 sites and 54 converged saddles, in 17,849 force calls, of which the last 288 gained little or nothing.", "barrier_eV": {"r²SCAN": 4.37, "r²SCAN+rVV10": 4.37, "PBEsol": 4.07, "HSE06": 4.32, "DD-PBE0": 4.32}, "r²SCAN": {"lowest_site": {"film's_bonds_changed": {"broken": {"Al–N": 20}, "made": {"Al–N": 17}}, "neighbours_Å": "N 2.30, N 2.41, N 2.45, N 2.54, N 2.56, N 3.06", "cell's_moment_μB": 0, "film's_strain_energy_eV": 7.04, "atoms_within_3.6_Å_of_the_guest_xyz": "N 0.01 -1.79 -1.44; N 0.34 -0.87 2.22; N 1.78 1.63 -0.42; N -1.04 1.87 -1.37; N -2.15 0.50 1.29; Al -1.45 -0.92 2.16; Al -2.52 1.59 -0.11; Al 0.76 2.11 -1.99; Al 1.32 -1.00 -2.51; Al 3.01 0.25 -0.09; N 2.55 -1.31 -1.07; Al 1.35 -2.81 -0.62; Al 1.47 0.38 2.84; Al 1.17 2.98 0.75; N -1.63 -2.64 1.43; N 1.12 0.76 -3.16; N 1.10 2.26 2.50; Al -1.40 -2.10 -2.53"}, "highest_top": {"distance_from_the_lowest_site_Å": 4.8, "film's_bonds_changed_since_then": {"broken": {"Al–N": 5}, "made": {"Al–N": 6}}, "neighbours_Å": "N 2.17, N 2.31, N 2.50, N 2.54, N 2.85, N 3.11", "cell's_moment_μB": 0, "film's_strain_energy_eV": 10.04, "atoms_within_3.6_Å_of_the_guest_xyz": "N 1.48 -1.23 1.02; N -0.34 2.28 0.10; N -2.02 -0.23 -1.46; N 0.68 -0.41 -2.41; Al -0.90 -1.42 -2.30; N -1.21 0.60 2.51; Al -1.71 1.86 -1.33; Al -0.26 2.08 2.01; Al 0.63 -2.86 0.36; N 0.04 -2.78 -1.39; Al -1.04 -1.32 2.74; Al 0.82 2.89 -1.33; Al 2.44 0.08 -2.23; N 2.32 1.81 -1.66; Al 1.85 -1.13 2.82; N -0.60 -3.05 1.74; Al 2.98 -1.92 0.31"}, "hops": [{"top_eV": 2.08, "neighbours_at_the_top_Å": "N 2.29, N 2.33, N 2.40, N 2.71, N 2.87, N 2.99, Al 3.07, N 3.24", "next_site_eV": 1.93, "neighbours_there_Å": "N 2.27, N 2.35, N 2.42, N 2.78, Al 2.94, N 2.97, N 3.04, N 3.32", "guest_moves_Å": 2.9, "film's_largest_move_Å": 1.5, "lesser_sites_passed": 1}, {"top_eV": 4.37, "neighbours_at_the_top_Å": "N 2.17, N 2.31, N 2.50, N 2.54, N 2.85, N 3.11", "next_site_eV": 1.1, "neighbours_there_Å": "N 2.23, N 2.36, N 2.59, N 2.63, Al 2.69, N 2.82, N 3.11, Al 3.26, N 3.28", "guest_moves_Å": 5.3, "film's_largest_move_Å": 1.6, "lesser_sites_passed": 5}, {"top_eV": 2.91, "neighbours_at_the_top_Å": "N 2.19, N 2.23, N 2.48, Al 2.66, N 2.77, N 3.30", "next_site_eV": 1.7, "neighbours_there_Å": "N 2.22, N 2.25, N 2.51, N 2.55, N 2.73, Al 2.79, N 2.93", "guest_moves_Å": 2.6, "film's_largest_move_Å": 0.5}, {"top_eV": 2.3, "neighbours_at_the_top_Å": "N 2.27, N 2.28, N 2.40, N 2.47, N 2.52", "next_site_eV": 1.6, "neighbours_there_Å": "N 2.27, N 2.37, N 2.37, N 2.44, N 2.55, N 2.95", "guest_moves_Å": 1.0, "film's_largest_move_Å": 1.5, "lesser_sites_passed": 1}, {"top_eV": 2.77, "neighbours_at_the_top_Å": "N 2.26, N 2.38, N 2.44, N 2.47, N 2.62, N 2.71, N 3.10", "next_site_eV": 2.59, "neighbours_there_Å": "N 2.23, N 2.45, N 2.46, N 2.49, N 2.55, Al 2.90, N 2.90, N 2.90", "guest_moves_Å": 0.7, "film's_largest_move_Å": 1.5}, {"top_eV": 3.79, "neighbours_at_the_top_Å": "N 2.13, N 2.35, N 2.63, Al 2.63, N 2.67, N 2.91, N 3.16, N 3.27", "next_site_eV": 1.97, "neighbours_there_Å": "N 2.23, N 2.26, N 2.37, N 2.77, N 3.01, N 3.11, N 3.16", "guest_moves_Å": 2.3, "film's_largest_move_Å": 1.5, "lesser_sites_passed": 1}], "film's_bonds_changed_at_the_end": {"broken": {"Al–N": 3}, "made": {"Al–N": 2}}, "lasting_change_in_the_film_eV": 0.3}}}, "doubts": ["Some of these results are doubtful; see the notes after them."], "notes_on_the_results": {"doubts": ["In cell 1 the guest leaves the film damaged, so a lower way probably exists, which may be a collective one.", "In cell 3 the guest leaves the film damaged, so a lower way probably exists, which may be a collective one.", "The search in cell 3 was still finding lower chains or sites near its end."]}, "run_times": ["further relaxations at one charge, in r²SCAN at the searches' cutoff, in our DFT code, 3 runs (109 atoms): 660 to 1,133 s each on 8 vCPUs (AMD EPYC).", "a stretch of the search for hops, in r²SCAN at the searches' cutoff, in our DFT code, 3 runs (109 atoms): 5,537 to 6,098 s each on 8 vCPUs (AMD EPYC).", "searches for saddles and their ends with a learned potential, and not DFT, 6 runs (109 atoms): 547 to 739 s each on one shared H100.", "saddles from proposed paths, in r²SCAN at the searches' cutoff, in our DFT code, 3 runs (109 atoms): 1,496 to 4,897 s each on 8 vCPUs (AMD EPYC).", "a stretch of the search for hops, in r²SCAN at the searches' cutoff, in our DFT code, 4 runs (109 atoms): 898 to 7,293 s each on 16 vCPUs (AMD EPYC, Intel Xeon).", "single points in r²SCAN, with the search for lower states, in our DFT code, 12 runs (108 to 109 atoms): 87 to 1,889 s each on 8 vCPUs (AMD EPYC, Intel Xeon).", "single points in r²SCAN, then r²SCAN+rVV10, then PBEsol, with the search for lower states, in our DFT code, 8 runs (109 atoms): 177 to 787 s each on 8 vCPUs (AMD EPYC, Intel Xeon).", "single points in HSE06, then DD-PBE0, with the search for lower states, in our DFT code, 5 runs (109 atoms): 22 to 23 s each on one H100.", "relaxations of the film with the guest taken out, in r²SCAN at the searches' cutoff, in our DFT code, 3 runs (108 atoms): 403 to 594 s each on 4 vCPUs (Intel Xeon).", "single points in HSE06, then DD-PBE0, with the search for lower states, in our DFT code, 3 runs (109 atoms): 374 to 789 s each on 16 vCPUs (Intel Xeon, Intel Xeon 6975P-C, Intel Xeon Platinum 8488C)."]}